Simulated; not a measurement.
{"formula": "Ag4Zn2Sn", "space_group": "I4/mmm", "property": "orbital make-up of the electronic states", "method": {"name": "r²SCAN, with Löwdin's projections of the states", "program": "our DFT code", "known_error": "In our tests on 61 crystals, our DFT code and VASP agreed within 0.05 eV on a centre and 1 point on a share nine times in ten, but another choice of orbitals often changes a share by 10 to 60% of itself, and typically moves a centre by 0.1 eV, or by 0.3 for an early metal's d and 0.7 for a metal's p."}, "notes": ["Our DFT code projects the states on free atoms' orbitals, made orthogonal by Löwdin's method, and our own script averages over energy, so counts and shares are approximate.", "A shell's centre is the mean energy of the middle 80% of its filled states, over all its element's atoms, and its marks are the means around their 10% and 90% points. Its count includes its share of the bonds, so a formally empty shell has one too.", "In our tests against measurement (in arXiv:1505.05245 and arXiv:2007.11150), r²SCAN put the d states of Zn and Cd 1.6 to 3.2 eV too high.", "Energies are from the Fermi level, and states are counted down to −12 eV, or −17 for Zn 3d, Sn 5s and Sn 5p. A shell may have gaps between its marks, so its centre is a mean and needn't be a level. Weight in a distant band can pull a mark far out, and the centre too.", "Densities of states are of both spins, and are converged to about 5%, except beside narrow peaks and in dips. Those at the Fermi level are averaged over about 0.1 eV, so beside a steep edge they take in its tail.", "These states are calculated without spin–orbit coupling, which would split Sn 5p.", "The remaining notes are on the crystal's structure and ground state.", "r²SCAN puts grey tin, the reference for Sn, about 0.1 eV per atom too far below white tin, the metal (against the real difference in Mehl et al., arXiv:2010.07168). So a metal's formation energy can be about 0.1 eV too high for each Sn atom, as our fit to measured intermetallics also finds, with a wide scatter. That changes its energy above the hull only where elemental Sn is a competing phase."], "caution": "Some of these results are doubtful; see the notes after them.", "structure": {"cell": {"a": 6.975, "c": 5.21}, "sites": [["Ag", "8h", 0.3008, 0.3008, 0], ["Zn", "4d", 0, 0.5, 0.25], ["Sn", "2a", 0, 0, 0]], "relaxed_in": "r²SCAN", "starting_structure": "a calculated one from the Alexandria database"}, "values": {"filled_shells": {"Ag 4d": {"electrons_per_atom": 9.9, "centre_eV": -5.06, "lower_mark_eV": -6.2, "upper_mark_eV": -3.8}, "Zn 3d": {"electrons_per_atom": 10.0, "centre_eV": -7.55, "lower_mark_eV": -7.9, "upper_mark_eV": -6.9}, "Sn 5s": {"electrons_per_atom": 1.8, "centre_eV": -6.83, "lower_mark_eV": -9.0, "upper_mark_eV": -1.7}, "Sn 5p": {"electrons_per_atom": 3.0, "centre_eV": -3.12, "lower_mark_eV": -6.4, "upper_mark_eV": -0.4}}, "states_at_the_fermi_level_per_eV_per_atom": 0.29, "mean_states_per_eV_per_atom_in_ranges_from_the_fermi_level": {"−1.5 to 0 eV": 0.32, "−0.3 to 0 eV": 0.33, "0 to 0.3 eV": 0.26, "0 to 1.5 eV": 0.29}, "shares_at_the_fermi_level_percent": {"Sn 5p": 30, "Ag 4d": 8, "Sn 5s": 2, "Zn 3d": 1, "the rest": 59}, "states_at_the_fermi_level_per_eV_per_atom_of_its_element": {"Ag 4d": 0.042, "Zn 3d": 0.005, "Sn 5s": 0.047, "Sn 5p": 0.61}}, "ground_state": {"method": "r²SCAN", "program": "our DFT code", "energy_above_hull_meV_per_atom": 117, "magnetic_order": "none"}, "notes_on_the_results": {"notes": ["Within 1.5 eV of the Fermi level the density of states, per eV and atom and averaged over about 0.1 eV, is highest (0.35) at −0.30 eV. Within 1.5 eV of the Fermi level it is lowest (0.23) at +0.25 eV.", "The rest of the states lies in shells that aren't named, such as most elements' outer s, or in no orbital, as between the atoms. At the Fermi level it is so large that the named shells are a poor description. Most metals' empty p shells aren't projected on, so their neighbours' counts and shares take in part of that weight.", "The remaining notes are on the crystal's structure and ground state.", "The crystal's relaxation began in space group C2/m with 7 atoms in the primitive cell, and ended within 0.03 Å of the higher symmetry of space group I4/mmm."]}, "run_times": {"this_property": ["Our DFT code, r²SCAN single point with density of states (7 atoms, 9×9×9 k-mesh, 16×16×16 k-mesh for the density of states): 20 s on 16 vCPUs (Intel Xeon)."]}}